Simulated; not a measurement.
{"formula": "CaRh4O8", "space_group": "R-3m", "property": "orbital make-up of the electronic states", "method": {"name": "r²SCAN, with Löwdin's projections of the states", "program": "our DFT code", "known_error": "In our tests on 61 crystals, our DFT code and VASP agreed within 0.05 eV on a centre and 1 point on a share nine times in ten, but another choice of orbitals often changes a share by 10 to 60% of itself, and typically moves a centre by 0.1 eV, or by 0.3 for an early metal's d and 0.7 for a metal's p."}, "notes": ["Our DFT code projects the states on free atoms' orbitals, made orthogonal by Löwdin's method, and our own script averages over energy, so counts and shares are approximate.", "A shell's centre is the mean energy of the middle 80% of its filled states, over all its element's atoms, and its marks are the means around their 10% and 90% points. Its count includes its share of the bonds, so a formally empty shell has one too.", "What a shell has below the lowest energy that is counted, as in the 2s bands of N, O and F, is left out, so its count can be short.", "Energies are from the Fermi level, and states are counted down to −12 eV. A shell may have gaps between its marks, so its centre is a mean and needn't be a level. Weight in a distant band can pull a mark far out, and the centre too.", "Densities of states are of both spins, and are converged to about 5%, except beside narrow peaks and in dips. Those at the Fermi level are averaged over about 0.1 eV, so beside a steep edge they take in its tail.", "The rest of the states lies in shells that aren't named, such as most elements' outer s, or in no orbital, as between the atoms. Most metals' empty p shells aren't projected on, so their neighbours' counts and shares take in part of that weight.", "The empty d shell of Ca is projected on for the shares, and not for the counts.", "The d shell of Ca is wide enough to take in part of the neighbours' states, so its weight at the Fermi level can be too high."], "values": {"filled_shells": {"Rh 4d": {"electrons_per_atom": 7.2, "centre_eV": -2.75, "lower_mark_eV": -6.5, "upper_mark_eV": -0.4}, "O 2p": {"electrons_per_atom": 4.9, "centre_eV": -4.25, "lower_mark_eV": -6.5, "upper_mark_eV": -1.2}}, "states_at_the_fermi_level_per_eV_per_atom": 0.33, "mean_states_per_eV_per_atom_in_ranges_from_the_fermi_level": {"−1.5 to 0 eV": 1.03, "−0.3 to 0 eV": 0.92, "0 to 0.3 eV": 0.34, "0 to 1.5 eV": 0.1}, "shares_at_the_fermi_level_percent": {"Rh 4d": 60, "O 2p": 38, "the rest": 2}, "states_at_the_fermi_level_per_eV_per_atom_of_its_element": {"Ca 3d": 0.014, "Rh 4d": 0.65, "O 2p": 0.21}}, "structure": {"cell": {"a": 6.118, "c": 15.831}, "sites": [["Ca", "3a", 0, 0, 0], ["Rh", "3b", 0, 0, 0.5], ["Rh", "9d", 0.5, 0, 0.5], ["O", "6c", 0, 0, 0.2227], ["O", "18h", 0.1664, 0.8336, 0.103]], "relaxed_in": "r²SCAN", "starting_structure": "a calculated one from the Alexandria database"}, "ground_state": {"method": "r²SCAN", "program": "our DFT code", "energy_above_hull_meV_per_atom": 85, "magnetic_order": "none"}, "notes_on_the_results": {"notes": ["Within 1.5 eV of the Fermi level the density of states, per eV and atom and averaged over about 0.1 eV, is highest (1.70) at −1.00 eV. It stays above half of that from −1.13 to −0.12 eV. Within 1.5 eV of the Fermi level it is lowest (0.000) at +1.30 eV."]}, "run_times": {"this_property": ["Our DFT code, r²SCAN single point with density of states, 2 runs (13 atoms, 7×7×7 k-mesh, 13×13×13 k-mesh for the density of states): 18 to 20 s each on 16 vCPUs (AMD EPYC).", "Of these, the runs added for the analysis of the shells (methods run: r²SCAN) used 4.8 vCPU-minutes.", "Of these, the runs added for the analysis of the Fermi level (methods run: r²SCAN) used 5.3 vCPU-minutes.", "A calculation may also rest on runs that weren't added for it."]}}